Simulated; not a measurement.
{"kind": "the pinning of a ferroelectric domain wall by a point defect", "material": "AlN", "phase": "wurtzite (P6₃mc), whose non-polar parent has flat hexagonal layers. That phase is assumed, and needn't be the stable one, nor switch in practice", "condition": "a bulk crystal strained across its polar axis, by +2% in both directions, with c relaxed, as in a film", "wall": "180° wall on (21-30), an IDB* with a kink every 2½ cells, whose step moves those kinks", "defect": "C in place of N, with a charge of −1", "site": "at (0.667, 0.333, 0) of the non-polar parent's cell", "method": "Plane-wave PAW DFT at 0 K, with no applied field and no zero-point energy, in our DFT code, whose builds are named with the runs below. The main method is r²SCAN+rVV10, on whose forces the structures were relaxed. The periodic cell has 216 sites and two walls, and is 28 Å long. Its vectors are held at the clean cell's, midway through a step. The defect repeats every 8.4 Å along the wall, one to 82 Å², and every energy is for that area. A uniform background balances its charge, with no correction. Its images make a charged sheet, whose field can attract a wall that is more polarisable than a domain. One wall was put at 8 places, 1.0 Å apart. At each, the defect began on its own site, wherever the switching had carried that, and its diffusion wasn't searched. Deep in a domain the defect lies 8.6 Å or more from either wall. Each time DFT relaxed it, the learned potential PET-MAD then relaxed 11 shaken copies, and DFT tried the lowest other forms that it found, and those from the wall's other places, if any. A wall's stated distance leaves out any slide or lean of under a fifth of a step. At its lowest place, the host's moves and any empty site count from a clean cell whose wall lies only about there, which can shift them by 0.1 Å or more. A climbing elastic band joins each place to the next. It began on the clean wall's path, and on another too where PET-MAD found a lower one from other orders of the moving rows. The values in r²SCAN, PBEsol, LDA and HSE06 are single points on the main method's structures, stretched to each one's own lattice, which tend to agree better than separate relaxations would. Our DFT code's energies are on a shifted 2×2×1 k-mesh, at a cutoff of 540 eV (510 in HSE06). Its search for lower electronic states was on for each of those points, which were closed shells, without spin.", "numerical_checks": "For 55 cases in AlN, GaN and ZnO, a cell of 1.5 or 2 times the area, with longer columns, changed 54 bindings by 0.012 eV on average (7% of their mean size, and 0.15 eV at most, though some under 0.04 eV rose by half or more), and one by 0.22 eV, or 46% (GaN's N vacancy with a charge of +3, which took another form in the wider cell). But the barrier through the defect, less the clean wall's, fell in 46 of the 47 that have one, on average by about 100% of its mean size, and in nine enough to change its sign. For three defects in PbTiO₃, at 2.25 times the area, those two changes were 27% and 87%. For six at HfO₂'s Pbca wall, at twice the area, they were 7% and 104%, and for a charged vacancy the second changed sign. At another of HfO₂'s (010) walls three bindings fell by 8 to 38%, most for a charged vacancy that had held the wall partway through a step. So barriers, and such bindings, hold only for the cell that is named. Other walls of fluorites, and the niobates, hadn't been compared so. In 16 cases VASP's bindings on the same structures differed by 4% on average. Three times as many shaken copies changed none of 15 defects in AlN, HfO₂ and PbTiO₃ by over 1 meV, but shakes can miss a lower form altogether. Only fluorites can have had such starts, and the method says if they did. ", "series": ["The 180° wall on (21-30), an IDB* with a kink every 2½ cells, whose step moves those kinks, in AlN, a bulk crystal strained across its polar axis, by +2% in both directions, with c relaxed, as in a film, with a defect at (0.667, 0.333, 0) of the non-polar parent's cell, in a supercell of 216 sites, changing the defect", "The 180° wall on (21-30), an IDB* with a kink every 2½ cells, whose step moves those kinks, in AlN, with C in place of N, with a charge of −1, at (0.667, 0.333, 0) of the non-polar parent's cell, changing the biaxial strain"], "lab_check": "No measured barrier or binding energy was found, nor any directly measured wall energy, so those are unchecked. The main method met five of six marks on walls' structure and gap, which were set beforehand. At GaN's (10-10) wall one domain's Ga layers lie 7.5 pm along c from the other's N layers, against a measured 8 ± 1 (7% less), and the wall expands by 4.7 pm, against 0 ± 4, which is the miss (1.7% of the planes' spacing; Labat et al., doi:10.1021/acsnano.5b03857). That plane is lower than (11-20), as is seen. The gap there is unchanged within 0.4%, where luminescence suggests a fall of 0.55% (arXiv:1607.04036). That met its mark only barely, so small changes of a gap shouldn't be trusted. In GaN with 31% Sc, the steps between facing columns are 2% larger for the metals, and 15% smaller for N, than those imaged in a film that its authors modelled at that share (arXiv:2312.08645).", "frame": "The wall lies in the xy plane, with the domain A above it and B below, and a step moves it upwards, so that B grows. From the non-polar parent, A's cations are shifted against its anions towards +x, and B's towards −x, and at a 90° wall both towards +z as well. A row is a line of atoms along x.", "meanings": "The binding energy is how far the lowest of the wall's places lies below the defect deep in the domain that it prefers. It's about zero or negative for a defect that repels the wall. The highest climb is the largest rise from any place to a later one as the wall passes, where steps beyond those calculated are taken to have the clean barrier.", "binding_energy_eV": {"r²SCAN+rVV10": 0.014, "r²SCAN": 0.013, "PBEsol": 0.01, "LDA": 0.013, "HSE06": 0.011}, "energy_deep_in_B_less_that_deep_in_A_eV": {"r²SCAN+rVV10": 0.0, "r²SCAN": 0.0, "PBEsol": 0.0, "LDA": 0.0, "HSE06": 0.0}, "clean_wall's_barrier_eV": {"r²SCAN+rVV10": 0.835, "r²SCAN": 0.843, "PBEsol": 0.752, "LDA": 0.779, "HSE06": 0.824}, "barrier_of_the_step_through_the_defect_upwards_and_downwards_eV": {"r²SCAN+rVV10": [0.677, 0.675], "r²SCAN": [0.69, 0.688], "PBEsol": [0.599, 0.597], "LDA": [0.62, 0.62], "HSE06": [0.669, 0.668]}, "highest_climb_to_pass_the_defect_upwards_and_downwards_eV": {"r²SCAN+rVV10": [0.875, 0.861], "r²SCAN": [0.882, 0.868], "PBEsol": [0.787, 0.777], "LDA": [0.817, 0.804], "HSE06": [0.861, 0.849]}, "agreement": "Every method puts the defect's binding energy to the wall within 0.02 of zero. The methods agree on the sign of the barrier of the step through the defect, as the mean of its two directions, less the clean wall's, and span 4% of the largest value. The methods agree on the sign of the highest climb to pass the defect, in the harder direction, less the clean wall's barrier, and span 10% of the largest value.", "as_the_wall_passes": {"states": ["defect deep in A", "wall 3.8 Å below the defect", "top of band 1", "wall 2.8 Å below the defect", "top of band 2", "wall 1.7 Å below the defect", "top of band 3", "wall 0.7 Å below the defect", "top of band 4", "wall 0.3 Å above the defect", "top of band 5", "wall 1.4 Å above the defect", "top of band 6", "wall 2.4 Å above the defect", "top of band 7", "wall 3.5 Å above the defect", "defect deep in B"], "energies_eV": {"r²SCAN+rVV10": [0.0, 0.005, 0.847, -0.009, 0.846, -0.014, 0.815, -0.005, 0.671, -0.004, 0.852, 0.01, 0.853, 0.001, 0.861, 0.016, 0.0], "r²SCAN": [0.0, 0.005, 0.854, -0.009, 0.853, -0.013, 0.824, 0.001, 0.691, 0.002, 0.866, 0.016, 0.866, 0.001, 0.868, 0.016, 0.0], "PBEsol": [0.0, 0.006, 0.764, -0.006, 0.764, -0.01, 0.735, -0.01, 0.589, -0.009, 0.762, 0.004, 0.763, 0.002, 0.777, 0.014, 0.0], "LDA": [0.0, 0.006, 0.791, -0.007, 0.79, -0.012, 0.759, -0.013, 0.607, -0.013, 0.786, 0.001, 0.787, 0.001, 0.804, 0.015, 0.0], "HSE06": [0.0, 0.005, 0.836, -0.007, 0.836, -0.011, 0.807, 0.001, 0.67, 0.003, 0.847, 0.016, 0.847, 0.001, 0.849, 0.015, 0.0]}}, "in_r²SCAN+rVV10": {"clean_wall_energy_mJ_per_m2": 263, "single_domain": {"lattice_Å": {"a": 3.166, "c": 4.914}, "tensile_stress_GPa": {"a": 9.0, "c": 0.0}, "change_of_polarisation_as_the_wall_passes_by_Berry_phases_µC_per_cm2": 251.0}, "deep_in_A": {"C in place of N": {"distances_to_the_nearest_counter_ions_Å": [1.91, 1.91, 1.91, 1.92, 2.87], "Bader_charge": -3.09}, "furthest_move_of_a_host_atom": "Al, by 0.09 Å"}, "deep_in_B": {"C in place of N": {"distances_to_the_nearest_counter_ions_Å": [1.91, 1.91, 1.91, 1.92, 2.88], "Bader_charge": -3.09}, "furthest_move_of_a_host_atom": "Al, by 0.09 Å"}, "at_the_lowest_of_the_wall's_places": {"C in place of N": {"distances_to_the_nearest_counter_ions_Å": [1.9, 1.9, 1.91, 1.92, 2.89], "Bader_charge": -3.1}, "furthest_move_of_a_host_atom": "Al, by 0.08 Å"}}, "from_the_last_filled_level_to_the_first_empty_one_on_the_k-mesh_deep_in_A_deep_in_B_and_at_the_lowest_place_eV": {"about": "The charged sheet bends the bands across this cell, which can narrow these by 1 eV or more, and in a squat cell its images can widen them. So they're neither the crystal's gap nor a lone defect's level.", "r²SCAN+rVV10": [3.93, 3.93, 3.89], "HSE06": [4.62, 4.62, 4.58], "with_the_walls_and_no_defect": {"r²SCAN+rVV10": 5.22, "HSE06": 5.98}}, "structure_in_r²SCAN+rVV10": {"about": "The atoms within 3.9 Å of the defect at the lowest of the wall's places, in Å from it.", "atoms": ["C 0.000 0.000 0.000", "Al 0.515 -1.797 -0.320", "Al 0.518 1.213 -1.367", "Al 0.522 0.599 1.736", "Al -1.915 -0.007 -0.008", "Al 2.891 -0.007 -0.006", "N 2.443 0.608 1.770", "N 2.469 1.216 -1.411", "N 2.472 -1.833 -0.345", "N -2.541 -1.797 -0.316", "N -2.543 1.209 -1.369", "N -2.537 0.604 1.746", "N -0.027 3.001 -1.043", "N -0.043 2.406 2.110", "N -0.042 -3.026 1.045", "N -0.042 -0.600 3.152", "N 0.419 -2.410 -2.155", "N 0.416 0.605 -3.208", "Al -0.146 -1.179 -3.464", "Al 0.507 3.569 0.689", "Al 0.505 -2.386 2.756", "Al -1.954 2.955 -1.018", "Al -1.939 -2.986 1.022", "Al -1.943 -0.589 3.099", "Al -1.942 2.382 2.073"]}, "run_times": ["r²SCAN+rVV10 relaxation of the unit cell in our DFT code, with starts or steps proposed by the learned potential PET-MAD, and its Berry phases, 2 runs (4 atoms): 26 to 32 s each on 8 vCPUs (AMD EPYC).", "r²SCAN+rVV10 relaxations and elastic bands of a clean wall in our DFT code, with starts or steps proposed by the learned potential PET-MAD (108 atoms): 899 s on 8 vCPUs (AMD EPYC).", "r²SCAN+rVV10 single points in our DFT code, with a search for lower electronic states (108 atoms): 88 s on 8 vCPUs (AMD EPYC).", "r²SCAN+rVV10 relaxations and elastic bands of the clean wall in the defect's cell, in our DFT code, with starts or steps proposed by the learned potential PET-MAD (216 atoms): 2,197 s on 16 vCPUs (AMD EPYC).", "r²SCAN+rVV10 relaxations of the defect with the wall at one place, in our DFT code, with starts or steps proposed by the learned potential PET-MAD, 10 runs (216 atoms): 88 to 158 s each on 16 vCPUs (AMD EPYC, AMD EPYC 9R45, Intel Xeon 6975P-C, Intel Xeon Platinum 8375C, Intel Xeon Platinum 8488C).", "r²SCAN+rVV10 relaxations in our DFT code, where the defect's forms at the wall's places differed, from each other's: 6 s on 16 vCPUs (Intel Xeon Platinum 8488C).", "r²SCAN+rVV10 elastic bands of one step of the wall, in our DFT code, with starts or steps proposed by the learned potential PET-MAD, 7 runs (216 atoms): 442 to 1,442 s each on 16 vCPUs (AMD EPYC, AMD EPYC 9R45, Intel Xeon, Intel Xeon 6975P-C, Intel Xeon Platinum 8488C).", "r²SCAN+rVV10 single points in our DFT code, with a search for lower electronic states, 2 runs (216 atoms): 529 to 1,037 s each on 16 vCPUs (Intel Xeon).", "r²SCAN relaxation of the unit cell in our DFT code, with starts or steps proposed by the learned potential PET-MAD, and its Berry phases, 2 runs (4 atoms): 22 to 35 s each on 8 vCPUs (AMD EPYC).", "r²SCAN single points in our DFT code, with a search for lower electronic states, 2 runs (216 atoms): 759 to 891 s each on 16 vCPUs (AMD EPYC, Intel Xeon Platinum 8375C).", "PBEsol relaxation of the unit cell in our DFT code, with starts or steps proposed by the learned potential PET-MAD, and its Berry phases, 2 runs (4 atoms): 20 to 24 s each on 8 vCPUs (AMD EPYC).", "PBEsol single points in our DFT code, with a search for lower electronic states, 2 runs (216 atoms): 327 to 374 s each on 16 vCPUs (AMD EPYC, Intel Xeon).", "LDA relaxation of the unit cell in our DFT code, with starts or steps proposed by the learned potential PET-MAD, and its Berry phases, 2 runs (4 atoms): 17 to 24 s each on 8 vCPUs (AMD EPYC).", "LDA single points in our DFT code, with a search for lower electronic states, 2 runs (216 atoms): 282 to 472 s each on 16 vCPUs (Intel Xeon, Intel Xeon 6975P-C).", "HSE06 relaxation of the unit cell in our DFT code, with starts or steps proposed by the learned potential PET-MAD, 2 runs (4 atoms): 19 to 27 s each on 8 vCPUs (AMD EPYC).", "HSE06 single points in our DFT code, with a search for lower electronic states, 2 runs (216 atoms): 6,564 to 13,785 s each on 16 vCPUs (Intel Xeon)."]}